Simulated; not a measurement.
{"formula": "Ba2Mg2P3", "space_group": "C2/m", "property": "Seebeck coefficient against doping and temperature", "of": {"carriers": "electrons"}, "method": {"name": "Boltzmann equation at a constant relaxation time, on r²SCAN's bands with spin–orbit coupling and without rVV10", "program": "The DFT code and BoltzTraP2 26.3.1", "known_error": "In our tests on 18 doped crystals with gaps under 1 eV in r²SCAN, it missed 76 measured coefficients by 24 μV/K in the median, and nine in ten by under 100. Our checks add no k-points between the lines that a note describes, so a value can occasionally be off by several times what they show, above all where many bands cross near an edge, as in a supercell."}, "notes": ["The undoped values hang on the gap, and the coefficient above all on the assumption that electrons and holes have the same relaxation time. At 300 K they hold only for a perfect crystal, since a real one's defects can outnumber so few carriers.", "Each mass is that of one parabolic band with as many electrons and the same conductivity or Seebeck coefficient. Those are of the electrons alone, and count the undoped crystal's own among them.", "While one sign of carrier conducts, the coefficient depends on how the relaxation time changes with energy, and not on its length. The second set of values has scattering in proportion to the density of states, which in doped crystals missed measurements by more, nearly always falling short, and sometimes had the wrong sign.", "The highest power factor is sought among the dopings of 10¹⁷ to 10²¹ per cm³ that give the coefficient the carriers' own sign, and leave the Fermi level within 0.5 eV of the gap.", "Doping only moves the Fermi level in the static crystal's bands, which is crude at 10²¹ per cm³. Phonon drag and polarons are left out, and whether the crystal can be so doped or so heated isn't calculated."], "caution": "Some of these results are doubtful; see the notes after them.", "values": {"net_doping_per_cm3": [1e+18, 1e+19, 1e+20, 1e+21], "seebeck_coefficient_microvolt_per_K": {"300 K": [-526, -329, -142, -13], "600 K": [-488, -397, -203, -38], "900 K": [-169, -336, -237, -67]}, "seebeck_coefficient_with_scattering_by_density_of_states_microvolt_per_K": {"300 K": [-493, -297, -116, -8], "600 K": [-482, -373, -183, -15], "900 K": [-208, -333, -218, -29]}, "seebeck_coefficient_by_axis_microvolt_per_K": {"best conducting": {"300 K": [-529, -332, -146, -11], "600 K": [-495, -402, -208, -29], "900 K": [-173, -339, -239, -51]}, "second": {"300 K": [-508, -311, -121, -38], "600 K": [-454, -371, -178, -107], "900 K": [-95, -311, -236, -150]}, "third": {"300 K": [-536, -338, -150, 27], "600 K": [-482, -396, -197, 19], "900 K": [-328, -352, -218, -11]}}, "conductivity_over_relaxation_time_1e18_per_ohm_m_s": {"300 K": [0.044, 0.44, 4.2, 26], "600 K": [0.049, 0.4, 3.9, 26], "900 K": [0.28, 0.47, 3.5, 25]}, "conductivity_over_relaxation_time_by_axis_1e18_per_ohm_m_s": {"best conducting": {"300 K": [0.097, 0.97, 9.5, 69], "600 K": [0.11, 0.92, 9.0, 65], "900 K": [0.65, 1.1, 8.3, 59]}, "second": {"300 K": [0.026, 0.25, 2.2, 7.9], "600 K": [0.024, 0.19, 1.7, 11], "900 K": [0.14, 0.21, 1.5, 13]}, "third": {"300 K": [0.0092, 0.092, 0.94, 2.3], "600 K": [0.011, 0.088, 0.86, 2.6], "900 K": [0.05, 0.097, 0.73, 2.8]}}, "undoped_seebeck_coefficient_microvolt_per_K": {"300 K": -202, "600 K": -149, "900 K": -131}, "undoped_seebeck_coefficient_with_scattering_by_density_of_states_microvolt_per_K": {"300 K": -257, "600 K": -203, "900 K": -175}, "undoped_seebeck_coefficient_by_axis_microvolt_per_K": {"best conducting": {"300 K": -223, "600 K": -161, "900 K": -134}, "second": {"300 K": 7, "600 K": -4, "900 K": -52}, "third": {"300 K": -556, "600 K": -412, "900 K": -321}}, "undoped_conductivity_over_relaxation_time_1e18_per_ohm_m_s": {"300 K": 3.5e-05, "600 K": 0.026, "900 K": 0.27}, "undoped_conductivity_over_relaxation_time_by_axis_1e18_per_ohm_m_s": {"best conducting": {"300 K": 7.5e-05, "600 K": 0.059, "900 K": 0.63}, "second": {"300 K": 2.1e-05, "600 K": 0.014, "900 K": 0.14}, "third": {"300 K": 7.8e-06, "600 K": 0.0051, "900 K": 0.047}}, "undoped_carriers_of_each_sign_per_cm3": {"300 K": 460000000000000.0, "600 K": 4e+17, "900 K": 4.8e+18}, "fermi_level_above_the_conduction_band_bottom_eV": {"300 K": [-0.1, -0.04, 0.04, 0.3], "600 K": [-0.24, -0.12, 0.01, 0.3], "900 K": [-0.28, -0.22, -0.04, 0.28]}, "conductivity_mass_in_electron_masses": {"300 K": [0.64, 0.64, 0.67, 1.1], "600 K": [0.71, 0.71, 0.73, 1.1], "900 K": [0.78, 0.79, 0.81, 1.1]}, "seebeck_mass_in_electron_masses": {"300 K": [1.3, 1.3, 1.2, 0.42], "600 K": [1.1, 1.1, 1.1, 0.64], "900 K": [0.99, 0.99, 0.96, 0.76]}, "highest_power_factor_over_relaxation_time_1e10_W_per_m_K2_s": {"300 K": 8.6, "600 K": 16, "900 K": 22}, "doping_at_that_power_factor_per_cm3": {"300 K": 8e+19, "600 K": 1e+20, "900 K": 2e+20}, "seebeck_coefficient_at_that_power_factor_microvolt_per_K": {"300 K": -156, "600 K": -171, "900 K": -177}, "gap_of_these_bands_eV": 0.59}, "structure": {"cell": {"a": 16.859, "b": 4.404, "c": 12.361, "beta": 126.41}, "sites": [["Ba", "4i", 0.1146, 0, 0.4621], ["Ba", "4i", 0.2272, 0, 0.8285], ["Mg", "4i", 0.0859, 0, 0.1501], ["Mg", "4i", 0.4644, 0, 0.1821], ["P", "4i", 0.1073, 0, 0.9564], ["P", "4i", 0.3529, 0, 0.7095], ["P", "4i", 0.4385, 0, 0.3881]], "relaxed_in": "r²SCAN+rVV10", "starting_structure": "a calculated one from the Alexandria database"}, "ground_state": {"method": "r²SCAN+rVV10", "program": "dft", "energy_above_hull_meV_per_atom": 11, "magnetic_order": "none"}, "notes_on_the_results": {"notes": ["The undoped crystal's own electrons and holes change the coefficient by 10 μV/K or more up to 10¹⁸ per cm³ at 600 K and up to 10¹⁹ at 900 K, and the second set's often at heavier doping and lower temperature too. Those values hang on the gap, and on giving electrons and holes the same relaxation time. r²SCAN usually makes a gap too narrow. HSE06 gives these bands a gap of 0.94 eV.", "The bands have a gap of 0.59 eV, against a gap of 0.59 eV without spin–orbit coupling.", "Within 0.3 eV of their bottom, the conduction bands have minima at the zone-boundary point k = (1, 0, −0.5) (one valley). Here k is in the reciprocal axes of the conventional cell. Valleys with a barrier of under 15 meV between them count as one. Where two bands cross, the interpolation can make the crossing look like a valley.", "The sums count the calculated bands' states within 1.2 eV of the band edges, with BoltzTraP2's limit on the Fermi function's argument (fd._FD_XMAX) set to 60. For the second set, our script finds the mean squared velocity at each energy in bins of 0.005 meV, on up to eight randomly shifted k-meshes.", "BoltzTraP2 interpolated the bands from 507 k-points that symmetry leaves distinct, and misses further points near the edges by about 1 meV. The crystal's lattice planes lie up to 9.9 Å apart, so each k-point near a band edge was put on a line of 12 across the zone, at right angles to those planes. As a check, the sums were repeated with lines of half as many, and with a Fourier series that is smoother from one line to the next, each time with other random shifts. That changes the given tables of Seebeck coefficients and conductivities by 2% or less, with a coefficient's size taken as at least 86 μV/K and at most 500.", "The values without an axis are for grains of all orientations side by side. In so low a symmetry the axes are the conductivity's principal ones, which are found anew at each doping and temperature. It can conduct under 5% as well along the third as it does at best, so the coefficient there is of little use, and a few carriers of the other sign can set it.", "The remaining notes are on the crystal's structure and ground state.", "At its size, the gap in r²SCAN+rVV10 is typically 20 to 40% too narrow, by our tests, and can be under half the real one."]}, "run_times": {"this_property": ["r²SCAN single point (14 atoms, 30 k-points): 8 s on 4 vCPUs (AMD EPYC).", "r²SCAN single point (14 atoms, 120 k-points): 7 s on 16 vCPUs (AMD EPYC).", "r²SCAN single point with band energies, 2 runs (14 atoms, 81 k-points): 8 s (bands at 34 k-points) and 13 s (bands at 139 k-points) on 16 vCPUs (AMD EPYC).", "r²SCAN+SOC single point with band energies, 3 runs (14 atoms, 60 k-points): from 19 s (bands at 36 k-points) to 53 s (bands at 147 k-points) on 16 vCPUs (AMD EPYC), summing to 2.0 min.", "r²SCAN+SOC single point with band energies, 2 runs (14 atoms, 60 k-points): 45 s (bands at 129 k-points) and 2.7 min (bands at 130 k-points) on 16 vCPUs (Intel Xeon).", "BoltzTraP2, band interpolation and Boltzmann transport, 3 runs (14 atoms, 8 bands): from 8 s to 11 s (both of those: 507 irreducible k-points) on 4 vCPUs (AMD EPYC), summing to 30 s.", "BoltzTraP2, band interpolation and search for valleys (14 atoms, 8 bands, 254 irreducible k-points): 3 s on 4 vCPUs (Intel Xeon).", "Together these used 97 vCPU-minutes."]}}